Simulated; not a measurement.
{"formula": "NbFeAl", "space_group": "P-62m", "property": "magnetic ground state among collinear orders", "method": {"name": "r²SCAN", "program": "dft", "known_error": "On metals of V to Ni other than oxides and halides in our tests, it told rightly whether a magnet has a net moment or is an antiferromagnet in 82 of 96, made strong magnets' net moments 14% too large on average, and gave moments to 13 of 22 that have no magnetic order. Its competing phases and elements may have used any of our builds. Put on one zero, their energies agreed within 0.13 meV per atom in nine of ten, but about one magnetic run in fifty ended in another state."}, "notes": ["The moments are spins alone, and a site's is that within a sphere whose radius is about 0.4 of its atom's shortest bond.", "A label such as Fe1 counts that element's sites, in the structure's order.", "r²SCAN puts the magnetic metals Cr, Fe and Co too low in energy beside many of their compounds, so one that has been made can seem unstable, most of all where that element is among its competing phases.", "Plain r²SCAN's moments in the antiferromagnetic metals that we tested were about right where the measured ones are large, but 1 to 2 μB too high where those are about 2 μB or less. Plain r²SCAN also gives moments, small or large, to many metals that have no magnetic order."], "caution": "Some of these results are doubtful; see the notes after them.", "structure": {"cell": {"a": 7.075, "c": 3.035}, "sites": [["Nb", "3f", 0.3816, 0, 0], ["Fe", "1a", 0, 0, 0], ["Fe", "2d", "1/3", "2/3", 0.5], ["Al", "3g", 0.72, 0, 0.5]], "relaxed_in": "r²SCAN", "starting_structure": "a calculated one from the Alexandria database"}, "values": {"magnetic_order": "antiferromagnetic", "kind_of_order_is_decided_in_this_method": false, "net_moment_μB_per_formula_unit": 0.0, "site_moments_μB": {"Nb": [0.11, -0.11], "Fe1": [2.01, -2.01], "Fe2": [1.98, -1.98]}, "list_of_orders": [{"order": "the ground state's order (spins opposed in all of the Fe1–Fe1 pairs at 3.04 Å, none of the Fe2–Fe2 pairs at 4.08 Å and half of the Fe1–Fe2 pairs at 4.36 Å)", "energy_meV_per_magnetic_atom": -213}, {"order": "spins opposed in all of the Fe1–Fe1 pairs at 3.04 Å, 1/3 of the Fe2–Fe2 pairs at 4.08 Å and half of the Fe1–Fe2 pairs at 4.36 Å", "energy_meV_per_magnetic_atom": -199}, {"order": "spins opposed in all of the Fe1–Fe1 pairs at 3.04 Å, all of the Fe2–Fe2 pairs at 4.08 Å and half of the Fe1–Fe2 pairs at 4.36 Å", "energy_meV_per_magnetic_atom": -188}, {"order": "parallel spins", "energy_meV_per_magnetic_atom": 0}]}, "ground_state": {"method": "r²SCAN", "program": "dft", "energy_above_hull_meV_per_atom": 124}, "notes_on_the_results": {"notes": ["By their coarse meshes of k-points, the list's energies can be several meV off.", "Another structure of this formula, one from the Materials Project in space group Amm2, lies 121 meV per atom below the crystal.", "The magnetic order is undecided, since the lowest states are too close to rank with confidence. One of them has a net moment of 0.4 μB per formula unit, and the values are for another. Spins are opposed in all of the Fe1–Fe1 pairs at 3.04 Å and in all of the Fe2–Fe2 pairs at 3.04 Å. The spins form (001) layers 1.5 Å apart, two up and two down.", "This is the lowest state found from 22 collinear starts. The list's distances and energies, per Fe, are from rougher runs with fewer k-points, on one structure close to the final one. With the two compared states relaxed and with the full k-points, this state lies 31 meV per Fe below the state that parallel spins led to. Some spins of a parallel start turned over by themselves, so there is no relaxed parallel state to compare with. The list leaves out further states, from −172 up.", "In its magnetic order, a distortion shifts atoms by up to 0.07 Å, which is averaged out in the structure that is given."]}}